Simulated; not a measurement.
{"formula": "Mn2Pd6Sb", "space_group": "C2/m", "property": "Bader charges", "method": {"name": "r²SCAN, with Bader's analysis of the density", "program": "our DFT code", "known_error": "In our tests on over 100 crystals, our DFT code's and VASP's mean charges of an element differed by 0.01 e in the median, and by about 0.3 e at most, in perchlorates, where our DFT code's match a calculation with all the electrons."}, "notes": ["Sites are numbered by element in the order of the structure's list, and are given only where an element's atoms differ by 0.05 e or more.", "A Bader charge is not an oxidation state: in a salt it's usually smaller, and in an alloy it also counts how the atoms share the space.", "Our own script averages the atoms' charges, and gives any maximum of the density on a bond between two like atoms of a non-metal or metalloid to those atoms.", "Electrons between the atoms, as in an electride, count as an atom's unless the density has a maximum there.", "The values leave out spin–orbit coupling.", "The remaining notes are on the crystal's structure and ground state.", "r²SCAN can give a metal moments that are too large, or that the real one lacks, and can choose the wrong order."], "values": {"mean_charges_e": {"Mn": 0.94, "Pd": -0.37, "Sb": 0.34}, "charges_of_unlike_sites_e": {"Pd1": -0.35, "Pd2": -0.31, "Pd3": -0.45}, "mean_basin_volumes_Å3": {"Mn": 11.1, "Pd": 16.6, "Sb": 18.3}}, "structure": {"cell": {"a": 8.581, "b": 4.102, "c": 8.239, "beta": 104.6}, "sites": [["Mn", "4i", 0.313, 0, 0.7541], ["Pd", "4i", 0.0081, 0, 0.3303], ["Pd", "4i", 0.3378, 0, 0.4471], ["Pd", "4i", 0.3398, 0, 0.1053], ["Sb", "2a", 0, 0, 0]], "relaxed_in": "r²SCAN", "starting_structure": "a calculated one from the Alexandria database"}, "ground_state": {"method": "r²SCAN", "program": "our DFT code", "energy_above_hull_meV_per_atom": 72, "magnetic_order": "antiferromagnetic"}, "run_times": {"this_property": ["Our DFT code, r²SCAN single point with Bader charges (18 atoms, 392 k-points, spin-polarised): 80 s on 16 vCPUs (AMD EPYC)."]}}